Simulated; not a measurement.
{"formula": "LaAuAl4", "space_group": "Cmcm", "property": "optical response and colour of a metal", "method": {"name": "r²SCAN", "program": "dft", "known_error": "In our tests on 21 metals, its reflectance near 633 nm missed the measured one by 4 percentage points in the median, but by 19 to 28 in copper, TiN and AuAl₂, and in an earlier test by 38 in VN."}, "notes": ["The spectrum is that of independent particles, without local fields or spin–orbit coupling. The free electrons' damping isn't calculated, but taken as 0.1 eV. The transitions between bands are smeared by 0.1 eV, and their lifetimes, which would smooth peaks and dips, are left out.", "A reflectance is a flat surface's at normal incidence, and the colour is that of its mirror reflection in daylight. They and ε are means over polarisations. The film is free-standing and has that mean ε, and the sunlight is AM1.5G. The sphere is far smaller than the wavelength, and a value for a range is a mean over photon energy.", "r²SCAN misplaces the f levels of La, so the transitions from or to them are unreliable.", "The lowest plasmon is taken as the first energy at which ε₁ rises through zero with an ε₂ under 2, or under 5 if that zero is sharp. The strongest peak of energy loss can lie far higher. Over 8 eV ε₁ often grazes zero, so the plasmon can be many eV wide, and another zero could have counted. Its energy hasn't been tested against measurement."], "structure": {"cell": {"a": 4.324, "b": 16.132, "c": 6.858}, "sites": [["La", "4c", 0, 0.3876, 0.25], ["Au", "4c", 0, 0.7268, 0.25], ["Al", "4a", 0, 0, 0], ["Al", "4c", 0, 0.5719, 0.25], ["Al", "8f", 0, 0.1798, 0.0542]], "relaxed_in": "r²SCAN", "starting_structure": "a calculated one from the Alexandria database"}, "values": {"unscreened_plasma_energy_of_free_electrons_eV": 4.05, "least_unscreened_plasma_energy_over_polarisations_eV": 3.79, "polarisation_of_plasmon_and_onset": "none, as they are those of the mean ε", "lowest_plasmon_eV": 13.93, "interband_onset_eV": null, "reflectance_percent": {"450 nm": 61, "550 nm": 60, "633 nm": 62, "650 nm": 62}, "permittivity_at_633_nm": {"ε1": -4.1, "ε2": 27}, "interband_ε2": {"0.5 eV": 71, "0.75 eV": 58, "1 eV": 46, "1.25 eV": 37, "1.5 eV": 30, "2 eV": 26, "3 eV": 16, "5 eV": 7.0}, "plasmonic_quality_−ε1/ε2_at_633_nm": 0.15, "colour_CIELAB": {"L*": 82, "a*": 0, "b*": 0, "C*": 1}, "sunlight_absorbed_by_an_opaque_piece_percent": 36, "daylight_through_a_10_nm_film_percent": 17, "width_of_hyperbolic_range_eV": 0.0, "absorption_of_a_small_sphere_in_water_um2_per_um3": {"400 to 700 nm": 12, "700 to 1350 nm": 4.2}, "mean_interband_ε2_from_800_to_2500_nm": 47}, "ground_state": {"method": "r²SCAN", "program": "dft", "energy_above_hull_meV_per_atom": 94, "magnetic_order": "none"}, "notes_on_the_results": {"notes": ["The free electrons' plasma energy is 4.05 eV (4.2 along a, 4.2 along b and 3.8 along c). With the transitions between bands, the lowest plasmon lies at 13.93 eV, where the mean ε₁ rises through zero and ε₂, with the free electrons' part, is 0.59.", "The mean ε₂ of the transitions between bands is already over 1 at 0.3 eV, the lowest energy that is looked at, so no onset is given. A clear window, in which it stays under 1 just above the plasmon, is looked for only where the plasmon lies under 5 eV.", "At 633 nm, depending on the polarisation, it reflects 62% along a, 60% along b and 63% along c, a contrast of 3 points.", "The absorption of a small sphere of it in water has no strong, clear peak between 0.5 and 5 eV, but rises to 76 μm² per μm³ by 5 eV. The sphere's plasmon needs ε₁ near −3.5 and a small ε₂.", "From 1.40 eV to 1.95 eV, ε₁ is negative for one polarisation and positive for another. But to count as hyperbolic it has to be larger in size than ε₂ in both, and no such range is 0.05 eV wide. Within that stretch it comes nearest at 1.72 eV, where ε is −9.1 + 28i along a, 3.4 + 29i along b and 1.4 + 30i along c."]}, "run_times": {"this_property": ["r²SCAN single point with independent-particle optics (12 atoms, 320 k-points, 80-point k-mesh for the optics, 137 bands, k·p interpolation between the k-points): 1.7 min on 4 vCPUs (AMD EPYC)."]}}